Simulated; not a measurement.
{"formula": "NbNiCuAl", "space_group": "F-43m", "property": "plasma frequency and Fermi velocity", "method": {"name": "r²SCAN", "program": "The DFT code and BoltzTraP2 26.3.1", "known_error": "In our tests on 28 metals, its plasma frequencies missed the measured ones by 13% in the median and were mostly too high, most of all in the magnets Fe and FeSn, at 1.7 and 2.6 times the measured."}, "notes": ["BoltzTraP2 interpolated the bands from 145 irreducible k-points. The sums over the Fermi surface are at 300 K, without spin–orbit coupling. The plasma frequency is Drude's, unscreened. All electrons are taken to have one mean free path λ, which isn't calculated. Correlations that make electrons heavier are left out."], "values": {"plasma_frequency_eV": 4.49, "rms_fermi_velocity_1e5_m_per_s": 4.4, "resistivity_times_mean_free_path_1e-16_ohm_m2": 11.3}, "structure": {"cell": {"a": 6.004}, "sites": [["Nb", "4a", 0, 0, 0], ["Ni", "4c", 0.25, 0.25, 0.25], ["Cu", "4d", 0.75, 0.75, 0.75], ["Al", "4b", 0.5, 0.5, 0.5]], "relaxed_in": "r²SCAN", "starting_structure": "a calculated one from the Open Quantum Materials Database"}, "ground_state": {"method": "r²SCAN", "program": "dft", "energy_above_hull_meV_per_atom": 76, "magnetic_order": "none"}, "notes_on_the_results": {"notes": ["On their own k-mesh, these sums have 0.54 states per eV and atom at the Fermi level."]}, "run_times": {"this_property": ["r²SCAN single point with band energies, 3 runs (4 atoms, 9×9×9 k-mesh): from 6 s (bands at 56 k-points) to 21 s (bands at 320 k-points) on 4 vCPUs (Intel Xeon), summing to 35 s.", "BoltzTraP2, band interpolation and Boltzmann transport, 2 runs (4 atoms, 2 bands): 5 s (56 irreducible k-points) and 5 s (145 irreducible k-points) on 4 vCPUs (AMD EPYC).", "Together these used 3.0 vCPU-minutes."]}}